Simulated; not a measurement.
{"material": "amorphous Hf₃₉Al₃₂Zr₂₉ oxide", "nominal_atomic_percent": {"Al": 11.27, "Hf": 13.73, "O": 64.79, "Zr": 10.21}, "how_its_cells_were_made": "The learned potential PET-MAD-S 1.6 cooled 6 melts of about 99 atoms (starting temperature 4200 to 4500 K) at 93 to 99 K/ps, with its pressure corrected to DFT's, to 45% of their starting temperature, and then to 300 K in a few ps. VASP, in r²SCAN+rVV10 without spin, then relaxed each glass's atoms and volume at 0 K. Springs kept the hot anions from pairing. So fast a quench leaves more disorder than a real glass has, and the composition may really crystallise or unmix.", "cell": "Number 6 of 6. One cell's values scatter about the glass's.", "atoms_in_the_cell": {"Al": 12, "Hf": 14, "O": 66, "Zr": 10}, "structure": {"method": "A learned potential's quench, last relaxed in r²SCAN+rVV10 by our DFT code.", "cubic_cell_side_angstrom": 10.631, "positions_angstrom": {"Al": [[4.4, 4.61, 7.5], [8.52, 8.18, 2.65], [3.28, 2.48, 5.44], [5.9, 3.76, 4.73], [9.75, 1.25, 9.29], [7.37, 6.88, 10.54], [7.89, 5.55, 4.74], [9.16, 4.19, 9.83], [5.71, 0.95, 6.18], [3.46, 3.45, 10.37], [1.11, 10.13, 0.45], [6.57, 1.63, 3.06]], "Hf": [[3.78, 0.03, 9.82], [7.35, 5.03, 7.65], [9.46, 7.81, 6.48], [6.55, 8.43, 4.89], [2.27, 4.52, 2.48], [0.83, 9.09, 8.54], [1.04, 7.48, 3.93], [4.01, 6.41, 4.79], [0.74, 4.54, 5.72], [5.6, 7.99, 8.03], [10.59, 6.97, 0.82], [3.45, 9.58, 6.19], [3.54, 7.29, 0.29], [6.69, 2.41, 9.46]], "O": [[8.17, 0.84, 9.9], [5.97, 3.32, 2.96], [8.13, 5.75, 9.39], [8.39, 4.74, 3.25], [10.45, 2.87, 9.73], [6.85, 1.38, 7.44], [2.77, 8.16, 4.7], [6.38, 1.88, 4.83], [5.75, 3.68, 8.22], [7.36, 8.24, 6.78], [5.85, 0.3, 2.15], [8.35, 9.68, 1.51], [5.62, 0.81, 10.01], [10.01, 5.0, 0.52], [3.21, 5.7, 6.64], [4.79, 7.86, 6.14], [0.04, 8.77, 10.52], [4.5, 3.72, 5.82], [5.66, 5.99, 7.61], [8.54, 5.96, 6.39], [4.49, 9.73, 8.05], [4.0, 7.11, 9.02], [0.22, 0.47, 1.65], [0.5, 3.33, 2.71], [2.74, 0.22, 1.11], [8.92, 0.74, 5.22], [7.9, 3.45, 0.3], [0.7, 4.64, 7.73], [2.85, 2.88, 3.8], [5.19, 3.3, 0.12], [10.32, 8.29, 2.59], [10.62, 7.25, 8.07], [10.58, 8.96, 5.09], [0.56, 0.82, 4.11], [3.48, 5.16, 0.71], [0.1, 6.47, 5.39], [8.32, 1.78, 2.65], [2.55, 2.92, 1.19], [7.89, 9.54, 3.82], [1.8, 2.79, 6.34], [3.97, 1.12, 6.28], [5.5, 10.05, 5.39], [1.66, 6.64, 10.22], [3.05, 4.27, 8.77], [2.42, 9.19, 9.94], [4.15, 5.3, 3.03], [6.03, 5.69, 4.71], [3.0, 1.89, 9.39], [1.0, 6.13, 2.3], [7.33, 3.97, 5.78], [4.8, 9.16, 0.48], [6.94, 8.38, 9.67], [5.15, 8.02, 3.47], [2.11, 5.48, 4.38], [8.36, 3.38, 8.34], [2.72, 8.17, 1.95], [3.13, 0.13, 3.77], [5.83, 6.44, 0.63], [8.17, 7.21, 4.16], [9.83, 9.62, 7.45], [2.24, 8.15, 7.36], [10.14, 1.62, 7.51], [0.64, 0.4, 9.54], [9.83, 3.48, 5.41], [1.81, 10.55, 7.11], [8.48, 7.09, 1.22]], "Zr": [[8.43, 2.28, 6.32], [1.9, 1.43, 2.62], [9.43, 0.15, 3.15], [2.0, 6.3, 8.21], [6.88, 10.08, 0.31], [9.29, 3.62, 2.03], [5.42, 4.72, 1.54], [4.13, 9.56, 2.54], [0.15, 0.21, 6.0], [1.39, 2.67, 8.34]]}}, "density": {"method": "The volume that VASP's r²SCAN+rVV10 gave after the learned potential's quench.", "known_error": "It was 4% from the measured density (root mean square) in 45 oxide glasses and dense films.", "g_per_cm3": 6.62}, "thermal_conductivity": {"method": "Calculated by the harmonic theory of Allen and Feldman, in r²SCAN+rVV10 without spin, by our plane-wave PAW DFT code. That relaxed the cell's atoms again at its volume, to 0.003 eV/Å, and found its force constants by perturbation theory, at 500 eV and Γ. They were interpolated to 4×4×4 wavevectors, with the long-ranged forces of the Born charges. A mode's diffusivity sums its couplings to the others by the heat flux, and we gave that sum's delta function a Gaussian's standard deviation of 1.2 meV, which is four spacings of the lower half of the modes. The modes have Bose–Einstein statistics, and the structure is frozen at every temperature. Anharmonicity, the long free paths of sound waves, any electrons' heat and a film's interfaces are left out.", "known_error": "It usually reads low, and it failed its check on films. For about 55 bulk oxide glasses at room temperature, it gave a median 0.8 of the measured value, and 0.65 to 1.1 for eight in ten. About a quarter of those were measured as diffusivities, which we multiplied by our own heat capacities. For 19 oxide and nitride films the median was 0.8 too, but that range was 0.5 to 1.6, and it predicted the changes between one laboratory's films no better than assuming none. In–Zn and In–Ga–Zn oxides read 0.45 to 0.75, and no oxide of Hf or Zr could be checked. Other temperatures are nearly unchecked, and the cold values can be much lower still, as Si₃N₄'s was at 100 K.", "at_300_k_w_per_m_k": 0.939, "along_x_y_and_z_at_300_k_w_per_m_k": [0.936, 0.989, 0.892], "by_temperature_w_per_m_k": {"100 K": 0.409, "150 K": 0.6, "200 K": 0.749, "250 K": 0.859, "300 K": 0.939, "400 K": 1.04, "500 K": 1.1, "600 K": 1.13}}, "dielectric_response": {"method": "Perturbation theory in r²SCAN+rVV10 by our DFT code, on a shifted 2×2×2 mesh, with the ions' part from the harmonic modes at Γ. One soft mode can dominate that part in a cell.", "known_error": "These weren't themselves checked against measurements. In 356 oxide cells both constants were a median 2% above those of a method in VASP, whose static constant erred by about 25% against measured oxides. That one was 1.6 to 1.8 times too high for five of nine films with much La or Zr, and only 0.4 to 0.6 of the four highest measured constants, those of Nb₂O₅, SrTa₂O₆, LaLuO₃ and a bismuth borate.", "electronic_dielectric_constant": 4.07, "static_dielectric_constant": 16.0, "mean_born_charges_e": {"Al": 2.98, "Hf": 4.92, "O": -2.33, "Zr": 4.93}}, "run_times": ["r²SCAN+rVV10 relaxation, perturbation theory with a field and Allen–Feldman sums in our DFT code (102 atoms): 610 s on 16 vCPUs (AMD EPYC)."]}